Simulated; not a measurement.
{"formula": "Rb2YInI6", "space_group": "R3", "property": "orbital make-up of the electronic states", "method": {"name": "r²SCAN+rVV10, with Löwdin's projections of the states", "program": "our DFT code", "known_error": "In our tests on 61 crystals, our DFT code and VASP agreed within 0.05 eV on a centre and 1 point on a share nine times in ten, but another choice of orbitals often changes a share by 10 to 60% of itself, and typically moves a centre by 0.1 eV, or by 0.3 for an early metal's d and 0.7 for a metal's p."}, "notes": ["Our DFT code projects the states on free atoms' orbitals, made orthogonal by Löwdin's method, and our own script averages over energy, so counts and shares are approximate.", "A shell's centre is the mean energy of the middle 80% of its filled states, over all its element's atoms, and its marks are the means around their 10% and 90% points. Its count includes its share of the bonds, so a formally empty shell has one too.", "Energies are from the valence-band top, and states are counted down to −17 eV. A shell may have gaps between its marks, so its centre is a mean and needn't be a level. Weight in a distant band can pull a mark far out, and the centre too.", "The shares of the highest filled and the lowest empty state are means over any states that are degenerate with them. Those within 0.3 eV can differ, since a flatter band nearby can outweigh that state.", "The rest of the states lies in shells that aren't named, such as most elements' outer s, or in no orbital, as between the atoms. Most metals' empty p shells aren't projected on, so their neighbours' counts and shares take in part of that weight.", "The d shell of Y is wide enough to take in part of the neighbours' states, so its weight in the filled states can be too high.", "These states are calculated without spin–orbit coupling, which would split I 5p, In 5p and Rb 4p.", "The remaining notes are on the crystal's structure and ground state.", "The gap of a halide in r²SCAN+rVV10 is typically 25 to 35% too narrow, by our tests."], "structure": {"cell": {"a": 8.899, "c": 20.082}, "sites": [["Rb", "3a", 0, 0, 0], ["Rb", "3a", 0, 0, 0.4837], ["Y", "3a", 0, 0, 0.7202], ["In", "3a", 0, 0, 0.2254], ["I", "9b", 0.0242, 0.4187, 0.4694], ["I", "9b", 0.084, 0.7132, 0.2984]], "relaxed_in": "r²SCAN+rVV10", "starting_structure": "a calculated one from the Alexandria database"}, "values": {"filled_shells": {"Rb 4p": {"electrons_per_atom": 6.0, "centre_eV": -10.75, "lower_mark_eV": -10.8, "upper_mark_eV": -10.7}, "Y 4d": {"electrons_per_atom": 1.8, "centre_eV": null, "lower_mark_eV": null, "upper_mark_eV": -1.4}, "In 5s": {"electrons_per_atom": 1.9, "centre_eV": -2.61, "lower_mark_eV": -4.5, "upper_mark_eV": -0.1}, "In 5p": {"electrons_per_atom": 1.0, "centre_eV": null, "lower_mark_eV": null, "upper_mark_eV": -1.6}, "I 5p": {"electrons_per_atom": 5.4, "centre_eV": -1.91, "lower_mark_eV": -3.0, "upper_mark_eV": -1.1}}, "shares_within_0.3_eV_of_the_valence_band_top_percent": {"I 5p": 55, "In 5s": 37, "Y 4d": 4, "the rest": 4}, "shares_within_0.3_eV_of_the_conduction_band_bottom_percent": {"Y 4d": 63, "In 5p": 21, "I 5p": 6, "the rest": 10}, "shares_of_the_highest_filled_state_percent": {"I 5p": 56, "In 5s": 41, "the rest": 3}, "shares_of_the_lowest_empty_state_percent": {"Y 4d": 60, "In 5p": 28, "I 5p": 2, "the rest": 9}}, "ground_state": {"method": "r²SCAN+rVV10", "program": "our DFT code", "energy_above_hull_meV_per_atom": 44, "magnetic_order": "none"}, "notes_on_the_results": {"notes": ["Part of Y 4d lies far down, among the s bands, which pull its lower mark down to −10.4 eV, and can pull its centre too, which comes out at −2.99 eV, so neither is given as a value.", "Part of In 5p lies far down, among the s bands, which pull its lower mark down to −12.1 eV, and can pull its centre too, which comes out at −4.21 eV, so neither is given as a value.", "The highest energy at which Rb 4p holds most of the states is −10.70 eV, and the next band begins 6.00 eV above that."]}, "run_times": {"this_property": ["Our DFT code, r²SCAN+rVV10 single point with density of states (10 atoms, 4×4×4 k-mesh, 8×8×8 k-mesh for the density of states): 50 s on 16 vCPUs (Intel Xeon)."]}}